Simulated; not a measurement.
{"formula": "Sc8Ge3AsTe4", "space_group": "R-3m", "property": "electric field gradients and quadrupole couplings", "method": {"name": "r²SCAN", "program": "dft", "known_error": "In our tests on 74 crystals, 83 quadrupole couplings of various elements lay typically 10% from the measured ones, and within 25% four times in five, though small ones can be far off."}, "notes": ["The gradients are for atoms at rest. Vzz is the tensor's principal value of largest size. A coupling is the size of eQVzz/h, for the isotope's tabulated quadrupole moment Q (Stone, IAEA, INDC(NDS)-0833, 2021). A site's number counts its element's sites in the structure's order.", "Spin–orbit coupling is left out, which can move the gradients at and beside Te. In our tests it moved some heavy elements' by next to nothing, and Bi's in Bi₂Se₃ by over half."], "caution": "Some of these results are doubtful; see the notes after them.", "values": {"sites": {"Sc1": {"Vzz_1e21_V_per_m2": 0.16, "asymmetry": 0.0, "isotope": "45Sc", "quadrupole_coupling_size_MHz": 0.837, "highest_NQR_line_MHz": 0.179}, "Sc2": {"Vzz_1e21_V_per_m2": 0.82, "asymmetry": 0.43, "isotope": "45Sc", "quadrupole_coupling_size_MHz": 4.37, "highest_NQR_line_MHz": 0.918}, "Ge": {"Vzz_1e21_V_per_m2": 0.64, "asymmetry": 0.38, "isotope": "73Ge", "quadrupole_coupling_size_MHz": 3.02, "highest_NQR_line_MHz": 0.498}, "As": {"Vzz_1e21_V_per_m2": 0.2, "asymmetry": 0.0, "Vzz_axis": "along c", "isotope": "75As", "quadrupole_coupling_size_MHz": 1.49, "highest_NQR_line_MHz": 0.744}, "Te1": {"Vzz_1e21_V_per_m2": 2.78, "asymmetry": 0.0}, "Te2": {"Vzz_1e21_V_per_m2": 2.98, "asymmetry": 0.52}}}, "structure": {"cell": {"a": 8.018, "c": 20.045}, "sites": [["Sc", "6c", 0, 0, 0.2393], ["Sc", "18h", 0.1651, 0.8349, 0.0947], ["Ge", "9d", 0.5, 0, 0.5], ["As", "3b", 0, 0, 0.5], ["Te", "3a", 0, 0, 0], ["Te", "9e", 0.5, 0, 0]], "relaxed_in": "r²SCAN", "starting_structure": "a calculated one from the Alexandria database"}, "ground_state": {"method": "r²SCAN", "program": "dft", "energy_above_hull_meV_per_atom": 11, "magnetic_order": "none"}, "notes_on_the_results": {"notes": ["By Löwdin's projections, As's p orbital along the axis of Vzz holds 1.42 electrons, and the two across it 1.39 each on average. These counts move charge from anions to cations, so they compare only between sites with like neighbours, and to about 0.03 electron. In our tests an imbalance of under 0.2 electron followed the gradient poorly.", "At Sc1, Sc2, Ge, Te1 and Te2, a coarser mesh of k-points may change the gradient by up to a quarter, or by 0.04 × 10²¹ V/m² where it is small."]}, "run_times": {"this_property": ["r²SCAN single point with electric field gradients (16 atoms, 8×8×8 k-mesh): 12 s on 16 vCPUs (AMD EPYC).", "r²SCAN single point with electric field gradients (16 atoms, 6×6×6 k-mesh): 23 s on 4 vCPUs (AMD EPYC).", "r²SCAN single point (16 atoms, 700 k-points): 31 s on 16 vCPUs (AMD EPYC).", "Together these used 13 vCPU-minutes."]}}